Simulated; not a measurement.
{"formula": "Zn(HSeO3)2·2H2O", "space_group": "P2_1/c", "property": "electronic permittivity and Born charges", "method": {"name": "HSE06 perturbation theory, with the ions held, on the structure from r²SCAN+rVV10", "program": "dft", "known_error": "In our tests of HSE06 on 19 crystals without moments, the electronic permittivity was typically 2% from the measured one, and at worst 35% too low, but no tested crystal was molecular or hydrogen-bonded."}, "notes": ["The indices and the reflectance, at normal incidence, hold well below the gap and above the vibrations, and the polarisability is by Clausius and Mossotti's relation. A single permittivity is a mean over directions, and the single index and the reflectance follow from the mean electronic permittivity. The principal indices are listed lowest first, and the birefringence is their spread.", "Tensors have x along a and y in the plane of a and b, and a Born tensor is that of the atom at its site's listed position, with a row for each direction of the field. An element's sites are numbered in the structure's order.", "The structure's stability wasn't tested in HSE06.", "The remaining notes are on the crystal's structure and ground state.", "The gap in r²SCAN+rVV10 is typically 20 to 30% too narrow, by our tests."], "structure": {"cell": {"a": 7.065, "b": 6.8, "c": 8.376, "beta": 120.75}, "sites": [["Zn", "2a", 0, 0, 0], ["H", "4e", 0.1121, 0.2152, 0.3725], ["H", "4e", 0.2028, 0.1602, 0.5825], ["H", "4e", 0.495, 0.5279, 0.2634], ["Se", "4e", 0.3344, 0.7354, 0.3899], ["O", "4e", 0.0811, 0.679, 0.3454], ["O", "4e", 0.1963, 0.2332, 0.0016], ["O", "4e", 0.2891, 0.5682, 0.7534], ["O", "4e", 0.3455, 0.5441, 0.2455]], "relaxed_in": "r²SCAN+rVV10", "starting_structure": "a measured one from the Crystallography Open Database"}, "values": {"electronic_permittivity": 2.83, "refractive_index": 1.68, "principal_refractive_indices": [1.627, 1.696, 1.722], "birefringence": 0.095, "reflectance_below_the_gap": 0.065, "electronic_polarisability_Å3_per_formula_unit": 15.6, "electronic_permittivity_tensor": [[2.94, 0, -0.08], [0, 2.88, 0], [-0.08, 0, 2.67]], "born_charges_e": [{"site": "Zn", "mean": 2.47, "tensor": [[2.51, -0.5, -0.38], [-0.39, 2.42, -0.37], [0, 0.14, 2.47]]}, {"site": "H1", "mean": 0.67, "tensor": [[0.42, 0.06, 0.45], [-0.02, 0.33, 0.18], [0.2, 0.19, 1.25]]}, {"site": "H2", "mean": 0.59, "tensor": [[0.42, -0.07, -0.05], [-0.06, 0.72, -0.41], [0, -0.29, 0.62]]}, {"site": "H3", "mean": 0.74, "tensor": [[1.29, -0.29, 0.01], [-0.74, 0.56, -0.08], [-0.19, -0.04, 0.38]]}, {"site": "Se", "mean": 2.62, "tensor": [[3.01, 0.01, -0.28], [0.07, 2.96, -0.11], [-0.38, -0.2, 1.88]]}, {"site": "O1", "mean": -1.51, "tensor": [[-2.27, -0.55, -0.37], [-0.51, -1.0, 0.07], [0.22, 0.28, -1.26]]}, {"site": "O2", "mean": -1.25, "tensor": [[-1.22, -0.13, -0.26], [-0.17, -1.13, -0.08], [-0.13, -0.03, -1.41]]}, {"site": "O3", "mean": -1.62, "tensor": [[-1.39, 0.36, 0.2], [0.34, -1.94, -1.06], [-0.01, -0.4, -1.54]]}, {"site": "O4", "mean": -1.46, "tensor": [[-1.51, 0.64, 0.5], [0.76, -1.71, -0.62], [0.29, -0.21, -1.16]]}]}, "ground_state": {"method": "r²SCAN+rVV10", "program": "dft", "energy_above_hull_meV_per_atom": 0, "magnetic_order": "none"}, "notes_on_the_results": {"notes": ["Light that passes straight through the layers has indices of 1.673 and 1.696, which differ by 0.023.", "The remaining notes are on the crystal's structure and ground state.", "Its volume ends 5% smaller than in the measured structure from which it began. The calculation leaves out thermal and zero-point expansion."]}, "run_times": {"this_property": ["HSE06 single point (34 atoms, 8 k-points): 15 s on 16 vCPUs (AMD EPYC).", "HSE06 DFPT permittivity and Born charges with their ground state (34 atoms, 8 k-points, further k-points of its own for the field's response): 71 s on 16 vCPUs (AMD EPYC).", "Together these used 23 vCPU-minutes."]}}